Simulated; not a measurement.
{"formula": "SrIn2F6", "space_group": "C2/c", "property": "orbital make-up of the electronic states", "method": {"name": "r²SCAN, with Löwdin's projections of the states", "program": "our DFT code", "known_error": "In our tests on 61 crystals, our DFT code and VASP agreed within 0.05 eV on a centre and 1 point on a share nine times in ten, but another choice of orbitals often changes a share by 10 to 60% of itself, and typically moves a centre by 0.1 eV, or by 0.3 for an early metal's d and 0.7 for a metal's p."}, "notes": ["Our DFT code projects the states on free atoms' orbitals, made orthogonal by Löwdin's method, and our own script averages over energy, so counts and shares are approximate.", "A shell's centre is the mean energy of the middle 80% of its filled states, over all its element's atoms, and its marks are the means around their 10% and 90% points. Its count includes its share of the bonds, so a formally empty shell has one too.", "What a shell has below the lowest energy that is counted, as in the 2s bands of N, O and F, is left out, so its count can be short.", "Energies are from the valence-band top, and states are counted down to −12 eV, or −17 for In 5s. A shell may have gaps between its marks, so its centre is a mean and needn't be a level. Weight in a distant band can pull a mark far out, and the centre too.", "The shares of the highest filled and the lowest empty state are means over any states that are degenerate with them. Those within 0.3 eV can differ, since a flatter band nearby can outweigh that state.", "The rest of the states lies in shells that aren't named, such as most elements' outer s, or in no orbital, as between the atoms. Most metals' empty p shells aren't projected on, so their neighbours' counts and shares take in part of that weight.", "The empty d shell of Sr is projected on for the shares, and not for the counts.", "The d shell of Sr is wide enough to take in part of the neighbours' states, so its weight in the filled states can be too high.", "These states are calculated without spin–orbit coupling, which would split In 5p.", "The remaining notes are on the crystal's structure and ground state.", "The gap of a halide in r²SCAN is typically 25 to 35% too narrow, by our tests."], "values": {"filled_shells": {"In 5s": {"electrons_per_atom": 0.8, "centre_eV": -3.63, "lower_mark_eV": -6.4, "upper_mark_eV": -0.2}, "In 5p": {"electrons_per_atom": 0.8, "centre_eV": -2.99, "lower_mark_eV": -5.0, "upper_mark_eV": -0.2}, "F 2p": {"electrons_per_atom": 5.6, "centre_eV": -3.41, "lower_mark_eV": -4.9, "upper_mark_eV": -2.5}}, "shares_within_0.3_eV_of_the_valence_band_top_percent": {"F 2p": 37, "In 5s": 31, "In 5p": 28, "Sr 4d": 1, "the rest": 4}, "shares_within_0.3_eV_of_the_conduction_band_bottom_percent": {"In 5s": 62, "F 2p": 13, "In 5p": 9, "Sr 4d": 2, "the rest": 14}, "shares_of_the_highest_filled_state_percent": {"F 2p": 35, "In 5s": 30, "In 5p": 30, "Sr 4d": 1, "the rest": 4}, "shares_of_the_lowest_empty_state_percent": {"In 5s": 63, "F 2p": 12, "In 5p": 8, "Sr 4d": 1, "the rest": 16}}, "structure": {"cell": {"a": 9.322, "b": 11.193, "c": 7.443, "beta": 109.47}, "sites": [["Sr", "4e", 0, 0.0627, 0.25], ["In", "8f", 0.1557, 0.4047, 0.3072], ["F", "8f", 0.1081, 0.0881, 0.595], ["F", "8f", 0.1841, 0.2214, 0.2917], ["F", "8f", 0.2118, 0.4879, 0.0733]], "relaxed_in": "r²SCAN", "starting_structure": "a calculated one from the Alexandria database"}, "ground_state": {"method": "r²SCAN", "program": "our DFT code", "energy_above_hull_meV_per_atom": 91, "magnetic_order": "none"}, "run_times": {"this_property": ["Our DFT code, r²SCAN single point with density of states, 2 runs (18 atoms, 4×4×4 k-mesh, 8×8×8 k-mesh for the density of states): 34 to 35 s each on 16 vCPUs (AMD EPYC).", "Of these, the runs added for the analysis of the shells (methods run: r²SCAN) used 9.3 vCPU-minutes.", "Of these, the runs added for the analysis of the band edges (methods run: r²SCAN) used 9.1 vCPU-minutes.", "A calculation may also rest on runs that weren't added for it."]}}